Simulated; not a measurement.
{"formula": "K2TeO3", "space_group": "P-3", "property": "band gap", "method": {"name": "HSE06, without phonons or spin–orbit coupling, but for the values that name the coupling", "program": "dft"}, "notes": ["HSE06's band edges were sought on its k-mesh, at points where the ground state's bands lie at or near their edges, and where its own levels pointed to a narrower gap. So a place that symmetry doesn't fix is usually taken from those bands, and is only rough.", "The change that spin–orbit coupling makes to the gap is from HSE06 made self-consistent with it.", "Coordinates of k are in the reciprocal axes of the conventional cell."], "values": {"band_gap_eV": 4.76, "gap_type": "indirect", "valence_top_at": "A", "conduction_bottom_at": "near k = (0.33, 0.33, 0.2)", "least_direct_gap_eV": 4.98, "least_direct_gap_at": "near k = (0.32, 0.32, 0.21)", "band_gap_with_spin_orbit_eV": 4.75, "least_direct_gap_with_spin_orbit_eV": 4.97}, "structure": {"cell": {"a": 6.293, "c": 7.045}, "sites": [["K", "1a", 0, 0, 0], ["K", "1b", 0, 0, 0.5], ["K", "2d", "1/3", "2/3", 0.1211], ["Te", "2d", "1/3", "2/3", 0.6419], ["O", "6g", 0.1058, 0.3792, 0.7635]], "relaxed_in": "r²SCAN", "starting_structure": "a measured one from the Crystallography Open Database"}, "ground_state": {"method": "r²SCAN", "program": "dft", "energy_above_hull_meV_per_atom": 0, "band_gap_eV": 3.91, "band_gap_with_spin_orbit_eV": 3.91, "magnetic_order": "none"}, "notes_on_the_results": {"on_the_method": {"known_error": "In our tests on crystals other than halides to which it gave 4 to 6 eV, HSE06 missed 14 measured band gaps by 0.4 eV on average, nearly always too narrow, and 28 edges of absorption by as much, either way."}}, "run_times": {"this_property": ["HSE06 single point with band energies, 2 runs (12 atoms): 13 s (18 k-points, bands at 2 k-points) and 17 s (3×3×3 k-mesh, bands at 5 k-points) on 16 vCPUs (AMD EPYC).", "HSE06+SOC single point with band energies (12 atoms, 18 k-points, bands at 2 k-points): 75 s on 16 vCPUs (AMD EPYC).", "Together these used 28 vCPU-minutes."]}}